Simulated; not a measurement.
{"formula": "Ba2Pd6AgB", "space_group": "R-3m", "property": "electric field gradients and quadrupole couplings", "method": {"name": "r²SCAN", "program": "our DFT code", "known_error": "In our tests on 74 crystals, 83 quadrupole couplings of various elements lay typically 10% from the measured ones, and within 25% four times in five, though small ones can be far off."}, "notes": ["The gradients are for atoms at rest. Vzz is the tensor's principal value of largest size. A coupling is the size of eQVzz/h, for the isotope's tabulated quadrupole moment Q (Stone, IAEA, INDC(NDS)-0833, 2021).", "The gradient at Pd is what is left of large parts that cancel. In our repeats of gradients over 0.3 × 10²¹ V/m² that passed our other checks, our DFT code's and VASP's sizes differed by over a quarter at 3 of 36 sites of Pd and 12 of 55 of Pt."], "caution": "Some of these results are doubtful; see the notes after them.", "structure": {"cell": {"a": 5.92, "c": 19.931}, "sites": [["Ba", "6c", 0, 0, 0.2784], ["Pd", "18h", 0.1582, 0.8418, 0.1122], ["Ag", "3a", 0, 0, 0], ["B", "3b", 0, 0, 0.5]], "relaxed_in": "r²SCAN", "starting_structure": "a calculated one from the Alexandria database"}, "values": {"sites": {"Ba": {"Vzz_1e21_V_per_m2": -0.23, "asymmetry": 0.0, "isotope": "137Ba", "quadrupole_coupling_size_MHz": 1.32, "highest_NQR_line_MHz": 0.659}, "Pd": {"Vzz_1e21_V_per_m2": -7.07, "asymmetry": 0.38, "isotope": "105Pd", "quadrupole_coupling_size_MHz": 113, "highest_NQR_line_MHz": 32.9}, "Ag": {"Vzz_1e21_V_per_m2": -14.2, "asymmetry": 0.0}, "B": {"Vzz_1e21_V_per_m2": 0.0}}}, "ground_state": {"method": "r²SCAN", "program": "our DFT code", "energy_above_hull_meV_per_atom": 40, "magnetic_order": "none"}, "notes_on_the_results": {"notes": ["At B, Vzz is under 0.005 in size, and is counted as zero.", "At Ba, Pd and Ag, a coarser mesh of k-points may change the gradient by up to a quarter, or by 0.04 × 10²¹ V/m² where it is small."]}, "run_times": {"this_property": ["Our DFT code, r²SCAN single point with electric field gradients, 2 runs (10 atoms): 16 s (11×11×11 k-mesh) and 19 s (1,960 k-points) on 16 vCPUs (AMD EPYC)."]}}